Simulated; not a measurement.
{"material": "amorphous SiO₂/largely crystalline HfO₂ with an oxide layer of 75% Li and 25% Sr", "family": "dipole layers between amorphous silica and largely crystalline hafnia", "design": {"dopant": "Sr", "codopant": "Li", "share": 75}, "added_cations_1e14_per_cm2": {"Li": 5.44, "Sr": 1.81}, "method": "Learned potentials made this structure. NEP89 quenched the two films, and PET-MAD relaxed them, and then, with every mass set to 25 u, melted the middle of the stack at 5000 K, held it at 3200 K for 4.5 ps, cooled it to 1400 K in 9 ps and then to 100 K, and relaxed it. r²SCAN at 500 eV (PAW, Γ point, dipole correction) then relaxed it for up to 12 steps, towards 0.12 eV/Å. Atoms tagged 0 stayed where the potentials put them, and those tagged 2 moved as one body. The undoped stacks' and crystalline oxides' values were calculated beforehand in the DFT code, with the same PAW files. A threshold shift is the vacuum step of a blank, which is the same stack with a layer of HfO₂, less this stack's.", "check_against_measurements": "This method missed its check: for six elements, differences between mean shifts were 0.32 V off, where 0.25 was allowed and predicting no change gives 0.44. That supports a large change's direction, and not its size. The other quantities are unchecked. No measured shift was compared for Li. Measured with Sr alone, in other stacks: the most negative of five caps of unknown dose (Kirsch et al., Applied Physics Letters, 2008), whose shifts were 0.25 to 0.6 V in size (Sivasubramani et al., VLSI Symposium 2007).", "limits": "There is no silicon channel, gate metal or fixed charge, and the layer was put at the interface by hand. The potentials have no explicit long-range electrostatics. PET-MAD's energies favour large dipoles more than r²SCAN's do, so it probably exaggerates differences between layers. The slab's free faces can set its gap. The melt's height is fixed by an assumed volume for each oxide, which the added thickness mostly repeats.", "note": "This is one small glass. Its step scatters from glass to glass by 0.6 to 1.2 V, depending on the layer, so only the mean of many is a prediction. A state's shares are as the DFT code divides it among the atoms, and another division would give other shares.", "zero_of_the_shifts": "The blank only adds HfO₂ to HfO₂, which should shift nothing, yet its vacuum step lies 0.26 ± 0.05 V from that of the stack with no layer, for an unknown cause. So the zero of these shifts is unsure by about that much, and those from the blank were mostly more negative than the measured ones.", "threshold_shift_of_all_cells_V": {"mean": -1.035, "standard_error": 0.076, "cells": 128, "mean_from_the_stack_with_no_layer": -0.77}, "r2SCAN": {"vacuum_step_hafnia_less_silica_eV": -0.691, "slab_gap_eV": 4.184, "highest_filled_state_shares": {"O": 0.93, "Si": 0.03, "Hf": 0.01, "Sr": 0.0, "Li": 0.02}, "lowest_empty_state_shares": {"O": 0.54, "Si": 0.15, "Hf": 0.22, "Sr": 0.02, "Li": 0.07}, "threshold_shift_V": -0.697, "largest_force_left_eV_per_angstrom": 0.097, "dopants": {"Li": {"effective_coordination_number": 2.54, "oxygen_bond_angstrom": 1.9, "share_of_its_oxygens_on_Si": 0.73, "share_of_its_oxygens_on_Hf": 0.4}, "Sr": {"effective_coordination_number": 5.28, "oxygen_bond_angstrom": 2.532, "share_of_its_oxygens_on_Si": 0.92, "share_of_its_oxygens_on_Hf": 0.33}}, "Si_O_Si_bridges": 41, "oxygens_on_one_Si": 14, "O_O_bonds": 0}, "structure_from_the_learned_potentials": {"cell_angstrom": [10.5, 10.5, 28.0], "elements": "O O O Si O O Si Si O O O O O O Si O O Si Si O O O Si O O Si Si Si Si O O O Si Si O O O O O O O O O Si O Si O O O O O O Si Si Si O Si O Si O Si O O Si O Si Si O O O O O O O Hf O O O Hf O O O Hf O O O O Hf Hf Hf O Hf Hf Hf O Hf Hf O Hf O Hf Hf O O O Hf Hf O O O O O Hf O O O Hf O O O Hf Hf O Hf O Hf Hf O O O O O O O O O Hf O O O O O O O Sr O O O Sr O Li Li Li Li Li O Li", "tags": "0010101110110011100001100000111101010111100011001100110001111111000011002121222112111212221121211121112122122111121222122221211111122211222212121111111111111", "positions_angstrom": [[1.993, 1.491, 8.916], [4.124, 2.274, 7.52], [9.679, 7.91, 12.118], [9.264, 4.665, 5.995], [8.955, 9.736, 10.52], [5.684, 2.677, 5.488], [5.544, 10.311, 9.439], [3.63, 3.464, 11.384], [8.828, 3.248, 9.803], [8.797, 4.752, 7.55], [4.549, 0.472, 10.465], [0.908, 5.702, 9.686], [2.145, 7.383, 7.98], [10.11, 0.345, 8.672], [6.351, 4.976, 10.942], [1.398, 6.66, 12.106], [3.554, 3.424, 9.762], [0.971, 0.713, 7.909], [4.201, 2.12, 5.914], [4.209, 0.537, 5.552], [8.827, 8.846, 6.005], [3.378, 2.129, 12.189], [8.5, 0.133, 9.28], [0.707, 1.694, 6.626], [6.186, 9.282, 5.984], [2.077, 8.446, 6.747], [9.853, 7.606, 6.315], [4.667, 9.713, 6.372], [4.177, 3.458, 15.313], [1.538, 9.204, 12.569], [6.174, 6.547, 11.21], [6.697, 4.637, 9.355], [0.854, 7.152, 8.944], [8.941, 3.582, 11.416], [7.365, 2.613, 7.619], [5.072, 4.208, 11.59], [4.688, 10.034, 7.961], [5.942, 8.785, 9.927], [8.085, 6.63, 14.414], [0.883, 8.272, 10.11], [5.346, 4.604, 15.331], [10.065, 7.369, 7.941], [2.804, 2.816, 5.341], [7.881, 3.848, 8.536], [2.924, 4.137, 14.61], [8.888, 1.223, 13.719], [1.689, 9.894, 7.352], [1.978, 3.761, 7.618], [10.293, 4.467, 11.719], [4.675, 8.531, 12.345], [3.549, 8.567, 6.072], [7.71, 10.076, 8.008], [0.743, 8.129, 11.732], [1.109, 5.31, 11.246], [2.926, 2.761, 8.487], [8.186, 3.61, 5.322], [1.425, 3.113, 6.232], [7.017, 0.755, 9.824], [8.698, 9.183, 12.008], [7.162, 8.846, 12.266], [5.904, 8.146, 11.427], [9.137, 2.334, 12.464], [4.658, 1.894, 15.2], [9.424, 6.61, 15.202], [9.304, 6.249, 5.578], [7.235, 2.443, 5.997], [7.643, 9.903, 6.398], [7.726, 0.898, 5.706], [7.63, 4.432, 11.804], [2.342, 4.418, 11.716], [0.268, 4.088, 5.662], [0.856, 7.983, 5.763], [8.235, 4.857, 22.625], [1.468, 1.372, 18.671], [1.69, 3.104, 22.249], [9.339, 4.939, 18.983], [8.232, 1.358, 22.621], [0.219, 10.105, 20.864], [9.605, 8.354, 21.151], [4.042, 1.41, 18.854], [6.458, 6.673, 17.036], [0.217, 3.106, 20.862], [5.271, 8.339, 17.451], [9.144, 10.092, 16.94], [1.237, 6.562, 17.042], [2.942, 10.112, 20.666], [3.982, 10.0, 17.035], [1.691, 10.105, 22.252], [1.691, 6.604, 22.245], [6.942, 6.604, 22.253], [7.392, 1.032, 14.187], [2.567, 3.096, 18.532], [4.357, 8.357, 21.148], [2.595, 10.146, 18.489], [2.985, 8.357, 22.618], [7.918, 10.083, 18.552], [7.913, 6.622, 18.566], [6.77, 8.38, 18.846], [6.938, 3.104, 22.25], [1.17, 10.131, 16.892], [7.827, 3.049, 18.575], [0.021, 4.78, 17.294], [0.542, 1.356, 22.678], [9.155, 3.113, 17.092], [2.986, 4.854, 22.616], [9.605, 1.355, 21.15], [10.435, 1.368, 17.16], [5.794, 8.359, 22.678], [5.467, 3.104, 20.86], [10.032, 1.456, 14.865], [6.767, 1.227, 18.736], [10.321, 8.003, 15.196], [5.293, 1.252, 17.199], [2.944, 6.606, 20.662], [4.064, 4.904, 19.028], [5.47, 6.607, 20.863], [4.352, 1.354, 21.15], [0.544, 4.858, 22.675], [9.341, 8.329, 18.936], [8.193, 10.105, 20.667], [6.94, 10.105, 22.25], [9.603, 4.855, 21.15], [8.236, 8.355, 22.623], [5.367, 4.944, 17.412], [0.544, 8.352, 22.676], [2.625, 6.596, 18.572], [0.106, 8.404, 17.246], [1.154, 3.083, 16.847], [1.564, 8.394, 18.737], [9.316, 1.302, 18.947], [6.84, 4.898, 18.84], [8.192, 6.605, 20.667], [0.22, 6.604, 20.856], [5.793, 4.855, 22.675], [6.292, 3.069, 17.237], [1.517, 4.799, 18.769], [4.356, 4.855, 21.146], [5.791, 1.354, 22.676], [2.938, 3.101, 20.663], [2.984, 1.357, 22.626], [3.806, 3.432, 16.969], [8.189, 3.109, 20.666], [4.07, 8.322, 19.042], [5.472, 10.106, 20.857], [5.218, 0.622, 12.937], [9.314, 10.249, 13.073], [9.166, 6.593, 16.926], [10.343, 5.227, 15.181], [0.882, 3.335, 13.973], [6.46, 10.017, 16.862], [0.365, 9.484, 14.1], [7.777, 10.16, 15.528], [6.605, 5.703, 14.547], [2.83, 0.744, 10.87], [2.546, 5.827, 15.629], [3.932, 6.66, 16.997], [3.042, 8.088, 12.72]]}, "structure_after_r2SCAN": {"cell_angstrom": [10.5, 10.5, 28.0], "elements": "O O O Si O O Si Si O O O O O O Si O O Si Si O O O Si O O Si Si Si Si O O O Si Si O O O O O O O O O Si O Si O O O O O O Si Si Si O Si O Si O Si O O Si O Si Si O O O O O O O Hf O O O Hf O O O Hf O O O O Hf Hf Hf O Hf Hf Hf O Hf Hf O Hf O Hf Hf O O O Hf Hf O O O O O Hf O O O Hf O O O Hf Hf O Hf O Hf Hf O O O O O O O O O Hf O O O O O O O Sr O O O Sr O Li Li Li Li Li O Li", "tags": "0010101110110011100001100000111101010111100011001100110001111111000011002121222112111212221121211121112122122111121222122221211111122211222212121111111111111", "positions_angstrom": [[1.993, 1.491, 8.916], [4.124, 2.274, 7.52], [9.673, 7.903, 12.047], [9.264, 4.665, 5.995], [8.948, 9.736, 10.5], [5.684, 2.677, 5.488], [5.545, 10.321, 9.427], [3.597, 3.487, 11.356], [8.844, 3.256, 9.767], [8.797, 4.752, 7.55], [4.534, 0.495, 10.427], [0.878, 5.703, 9.66], [2.145, 7.383, 7.98], [10.11, 0.345, 8.672], [6.327, 4.977, 10.922], [1.397, 6.681, 12.082], [3.579, 3.439, 9.735], [0.971, 0.713, 7.909], [4.201, 2.12, 5.914], [4.209, 0.537, 5.552], [8.827, 8.846, 6.005], [3.322, 2.144, 12.135], [8.5, 0.137, 9.272], [0.707, 1.694, 6.626], [6.186, 9.282, 5.984], [2.077, 8.446, 6.747], [9.853, 7.606, 6.315], [4.667, 9.713, 6.372], [4.12, 3.568, 15.047], [1.53, 9.239, 12.539], [6.169, 6.55, 11.188], [6.69, 4.64, 9.34], [0.854, 7.152, 8.944], [8.931, 3.604, 11.368], [7.365, 2.613, 7.619], [5.038, 4.23, 11.579], [4.688, 10.034, 7.961], [5.928, 8.793, 9.915], [8.057, 6.679, 14.103], [0.906, 8.285, 10.092], [5.305, 4.69, 15.067], [10.065, 7.369, 7.941], [2.804, 2.816, 5.341], [7.881, 3.848, 8.536], [2.888, 4.278, 14.343], [8.868, 1.249, 13.595], [1.689, 9.894, 7.352], [1.978, 3.761, 7.618], [10.244, 4.528, 11.693], [4.668, 8.53, 12.339], [3.549, 8.567, 6.072], [7.71, 10.076, 8.008], [0.74, 8.152, 11.71], [1.074, 5.342, 11.222], [2.926, 2.761, 8.487], [8.186, 3.61, 5.322], [1.425, 3.113, 6.232], [7.016, 0.763, 9.814], [8.686, 9.17, 11.979], [7.147, 8.861, 12.233], [5.893, 8.149, 11.413], [9.168, 2.322, 12.34], [4.587, 2.002, 14.944], [9.366, 6.684, 14.939], [9.304, 6.249, 5.578], [7.235, 2.443, 5.997], [7.643, 9.903, 6.398], [7.726, 0.898, 5.706], [7.593, 4.398, 11.776], [2.29, 4.418, 11.628], [0.268, 4.088, 5.662], [0.856, 7.983, 5.763], [8.087, 4.965, 22.348], [1.354, 1.468, 18.407], [1.543, 3.212, 21.972], [9.207, 5.047, 18.71], [8.085, 1.465, 22.343], [0.072, 10.213, 20.586], [9.458, 8.462, 20.873], [3.919, 1.519, 18.574], [6.36, 6.788, 16.758], [0.07, 3.214, 20.584], [5.16, 8.443, 17.181], [9.043, 10.172, 16.687], [1.136, 6.656, 16.792], [2.794, 10.22, 20.388], [3.874, 10.108, 16.759], [1.544, 10.213, 21.974], [1.544, 6.711, 21.967], [6.794, 6.712, 21.975], [7.364, 1.114, 14.05], [2.463, 3.197, 18.251], [4.21, 8.465, 20.87], [2.483, 10.241, 18.21], [2.838, 8.465, 22.34], [7.79, 10.178, 18.281], [7.794, 6.727, 18.289], [6.634, 8.484, 18.585], [6.791, 3.212, 21.972], [1.076, 10.212, 16.612], [7.716, 3.157, 18.298], [-0.081, 4.874, 17.047], [0.395, 1.464, 22.4], [9.064, 3.209, 16.833], [2.838, 4.962, 22.338], [9.458, 1.463, 20.872], [10.335, 1.457, 16.926], [5.647, 8.466, 22.4], [5.32, 3.212, 20.582], [10.014, 1.503, 14.723], [6.642, 1.326, 18.464], [10.255, 8.076, 14.958], [5.198, 1.354, 16.94], [2.796, 6.714, 20.384], [3.942, 5.014, 18.742], [5.322, 6.714, 20.585], [4.205, 1.462, 20.872], [0.397, 4.966, 22.398], [9.206, 8.42, 18.667], [8.046, 10.213, 20.389], [6.793, 10.213, 21.972], [9.456, 4.963, 20.873], [8.088, 8.463, 22.346], [5.27, 5.059, 17.139], [0.397, 8.46, 22.398], [2.518, 6.693, 18.296], [-0.007, 8.494, 17.0], [1.066, 3.178, 16.574], [1.441, 8.496, 18.476], [9.179, 1.398, 18.683], [6.717, 5.005, 18.567], [8.044, 6.713, 20.39], [0.072, 6.712, 20.578], [5.646, 4.963, 22.397], [6.197, 3.17, 16.968], [1.398, 4.889, 18.511], [4.209, 4.963, 20.868], [5.644, 1.462, 22.398], [2.791, 3.208, 20.385], [2.837, 1.464, 22.348], [3.717, 3.549, 16.689], [8.042, 3.216, 20.388], [3.939, 8.428, 18.758], [5.324, 10.214, 20.579], [5.211, 0.676, 12.835], [9.29, 10.252, 13.026], [9.061, 6.676, 16.648], [10.288, 5.307, 14.941], [0.855, 3.366, 13.863], [6.351, 10.112, 16.583], [0.409, 9.639, 14.071], [7.691, 10.165, 15.295], [6.584, 5.737, 14.272], [2.806, 0.763, 10.818], [2.466, 5.957, 15.363], [3.825, 6.767, 16.709], [3.027, 8.109, 12.713]]}, "run_times": ["melt and quench of 2 cells with the learned potential PET-MAD, 64 runs (157 atoms): 3,216 to 5,076 s each on 4 vCPUs (AMD EPYC).", "r²SCAN relaxation, 128 runs (157 atoms): 80 to 782 s each on 16 vCPUs (AMD EPYC, Intel Xeon).", "HSE06 single point, 4 runs (157 atoms): 375 to 654 s each on 16 vCPUs (AMD EPYC)."]}